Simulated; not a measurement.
{"title": "The residual resistivity of amorphous LiAl", "composition, at.%": {"Li": 50.0, "Al": 50.0}, "the perfect crystal": "LiAl (B32), Fd-3m (227)", "series": ["The residual resistivity of amorphous Li–Al", "The residual resistivity of LiAl (B32) as it loses its order", "The residual resistivity of amorphous aluminides"], "method": "The Kubo–Greenwood formula, summed by our own script on the levels and velocities of plane-wave PAW DFT in VASP 6.6.1, in r²SCAN, PBEsol and LDA, all on structures that PBEsol relaxed at 400 eV on 2×2×2 k-points. Each method has one self-consistent run on each cell, on 8 other inequivalent k-points, at 400 eV, with a Gaussian smearing of 0.1 eV and the PBE PAW datasets Li and Al. The runs have no spin, and no moments were tried. A periodic cell conducts perfectly by itself, so each one's conductivity, as a mean over directions, was summed with an added scattering rate η of 0.1 to 0.5 eV (a Lorentzian's half width), and fitted to 1/(ρ + aη) + cη. The result is the cells' mean ρ, and the extrapolation is our own. The atoms are at rest, so it leaves out phonons, as well as grain boundaries, surfaces, spin–orbit coupling and localisation beyond the cell.", "structures found by": "Three glasses of 140 atoms in a cube were quenched on the learned potential PET-MAD-XS, which has no spin, with every mass set to 40 u. Each random packing was held at 2400 K for 4 ps, cooled to 720 K at a fixed volume, in 20 ps, and then further at zero pressure. The learned potential PET-MAD relaxed its atoms, and PBEsol then relaxed those and its volume. That is a far faster quench than any real one, and a deposited film may be less dense, differently ordered, partly crystalline or of several phases.", "our tests": "We haven't tested the size of the glass's cell, or the speed of its quench.", "lab check": "This method missed its lab check on glasses. r²SCAN (or PBEsol, for one with moments) was off by a factor of 1.5 on average, where our limit for passing is 1.35, against the measured resistivities of 14 amorphous alloys of transition metals with Si, Al or N. It was too low for 12 of them, and sevenfold too low for the richest in Si. It also put two of Ti with Si in the wrong order, among three pairs that differ only in composition. All were of two elements, only one had N, and none had Cu, Ru, Rh, Ir, B, C, O or two transition metals.", "results": {"r²SCAN": {"the residual resistivity, in µΩ·cm": 153, "the same from each cell alone, µΩ·cm": [130, 150, 179], "the same from η of 0.2 to 0.6 eV, µΩ·cm": 150, "states at the Fermi level, per eV and atom": 0.26, "the perfect crystal's states there": 0.18, "energy over the perfect crystal, eV per atom": 0.126}, "PBEsol": {"the residual resistivity, in µΩ·cm": 138, "the same from each cell alone, µΩ·cm": [118, 135, 161], "the same from η of 0.2 to 0.6 eV, µΩ·cm": 136, "states at the Fermi level, per eV and atom": 0.29, "the perfect crystal's states there": 0.22, "energy over the perfect crystal, eV per atom": 0.11}, "LDA": {"the residual resistivity, in µΩ·cm": 138, "the same from each cell alone, µΩ·cm": [118, 136, 162], "the same from η of 0.2 to 0.6 eV, µΩ·cm": 136, "states at the Fermi level, per eV and atom": 0.29, "the perfect crystal's states there": 0.22, "energy over the perfect crystal, eV per atom": 0.115}}, "the methods' range, as % of their mean": 10, "each element's rough share of the states at the Fermi level within the atoms' spheres, in r²SCAN, %": {"Li": 36, "Al": 64}, "the relaxed cells, in PBEsol": {"density, g/cm³": 1.63, "the perfect crystal's density, g/cm³": 1.77, "swelling over the perfect crystal with as many atoms, % by volume (unsure by 0.5 points or more)": 8.4, "shortest and typical distance from an atom of the first element to the nearest of the second, Å": {"Al–Al": [2.52, 2.66], "Al–Li": [2.47, 2.69], "Li–Li": [2.44, 2.74]}}, "the first cell": {"vectors, Å": [[13.415, 0.0, 0.0], [0.0, 13.415, 0.0], [0.0, 0.0, 13.415]], "atoms, Å": [["Li", 7.21, 5.15, 0.66], ["Li", 3.8, 11.0, 1.35], ["Li", 13.14, 3.95, 12.63], ["Li", 12.82, 5.05, 6.16], ["Li", 2.85, 6.74, 10.16], ["Li", 4.36, 4.19, 0.32], ["Li", 10.67, 0.11, 1.39], ["Li", 11.15, 1.37, 12.29], ["Li", 3.19, 2.08, 9.72], ["Li", 1.47, 6.61, 7.57], ["Li", 9.8, 12.47, 11.24], ["Li", 7.56, 4.13, 11.37], ["Li", 3.67, 12.92, 10.71], ["Li", 0.03, 8.07, 2.26], ["Li", 9.58, 9.37, 4.33], ["Li", 4.33, 1.62, 1.8], ["Li", 9.89, 1.73, 3.71], ["Li", 9.13, 7.1, 11.47], ["Li", 5.57, 8.62, 0.27], ["Li", 7.09, 7.19, 2.37], ["Li", 1.82, 5.6, 1.01], ["Li", 2.65, 4.84, 5.6], ["Li", 0.76, 7.1, 12.4], ["Li", 3.06, 8.53, 5.75], ["Li", 9.31, 11.19, 0.22], ["Li", 4.93, 6.54, 4.5], ["Li", 6.78, 11.55, 7.26], ["Li", 8.11, 4.36, 7.0], ["Li", 5.98, 1.75, 10.29], ["Li", 5.74, 10.82, 9.53], ["Li", 0.99, 11.03, 9.11], ["Li", 3.12, 8.87, 8.64], ["Li", 9.58, 1.5, 6.89], ["Li", 11.44, 6.87, 4.49], ["Li", 1.21, 2.7, 7.29], ["Li", 3.82, 11.22, 7.37], ["Li", 0.15, 12.12, 2.64], ["Li", 3.07, 3.98, 3.01], ["Li", 11.09, 12.62, 4.3], ["Li", 2.96, 12.58, 3.94], ["Li", 9.86, 7.04, 2.21], ["Li", 5.87, 12.75, 2.91], ["Li", 6.36, 2.33, 13.18], ["Li", 5.49, 6.42, 9.47], ["Li", 1.92, 9.82, 3.26], ["Li", 11.79, 9.97, 9.16], ["Li", 6.59, 6.75, 11.94], ["Li", 2.49, 13.24, 0.44], ["Li", 0.27, 3.5, 1.96], ["Li", 9.91, 5.43, 0.02], ["Li", 8.27, 9.14, 6.95], ["Li", 7.98, 0.01, 8.96], ["Li", 11.46, 8.08, 0.07], ["Li", 4.63, 10.53, 4.85], ["Li", 2.42, 9.48, 11.7], ["Li", 6.06, 4.25, 2.97], ["Li", 10.96, 4.02, 8.17], ["Li", 10.41, 4.05, 10.97], ["Li", 6.76, 11.12, 0.62], ["Li", 2.53, 0.06, 7.08], ["Li", 8.05, 6.0, 4.64], ["Li", 9.52, 11.54, 6.31], ["Li", 7.6, 9.74, 2.52], ["Li", 13.15, 2.51, 9.96], ["Li", 7.19, 8.34, 9.36], ["Li", 5.94, 4.14, 8.55], ["Li", 0.27, 5.37, 9.78], ["Li", 11.19, 10.39, 1.99], ["Li", 13.31, 0.84, 0.55], ["Li", 0.43, 0.21, 5.25], ["Al", 11.75, 7.27, 10.86], ["Al", 5.23, 13.22, 13.39], ["Al", 10.57, 12.38, 8.57], ["Al", 1.26, 0.25, 9.42], ["Al", 9.72, 6.53, 6.83], ["Al", 10.12, 4.22, 5.49], ["Al", 6.88, 6.64, 7.03], ["Al", 4.81, 4.28, 11.08], ["Al", 12.39, 11.54, 6.78], ["Al", 4.73, 8.82, 2.84], ["Al", 4.8, 10.9, 12.18], ["Al", 9.85, 8.12, 9.08], ["Al", 10.58, 1.46, 9.61], ["Al", 4.1, 2.45, 7.24], ["Al", 6.99, 12.48, 11.41], ["Al", 8.69, 10.61, 9.42], ["Al", 0.79, 10.33, 0.55], ["Al", 8.67, 12.37, 2.75], ["Al", 4.61, 6.35, 1.71], ["Al", 0.6, 7.75, 5.05], ["Al", 3.82, 6.61, 12.56], ["Al", 8.48, 1.45, 11.34], ["Al", 0.73, 3.11, 4.55], ["Al", 12.16, 7.0, 8.14], ["Al", 8.86, 2.78, 0.22], ["Al", 11.0, 8.99, 6.65], ["Al", 11.7, 4.11, 3.53], ["Al", 9.08, 4.27, 2.59], ["Al", 5.45, 1.95, 4.27], ["Al", 12.51, 9.97, 4.46], ["Al", 2.95, 1.72, 4.97], ["Al", 8.41, 5.76, 9.24], ["Al", 7.83, 3.07, 4.78], ["Al", 12.57, 0.68, 7.82], ["Al", 8.41, 2.92, 9.1], ["Al", 11.27, 3.02, 1.15], ["Al", 10.23, 9.65, 11.57], ["Al", 5.42, 8.86, 7.24], ["Al", 6.76, 1.86, 7.1], ["Al", 7.33, 9.71, 11.69], ["Al", 7.97, 0.13, 0.35], ["Al", 8.6, 8.48, 0.28], ["Al", 2.72, 8.39, 0.93], ["Al", 11.95, 11.8, 12.98], ["Al", 2.58, 7.15, 3.32], ["Al", 3.12, 4.53, 8.76], ["Al", 13.03, 9.71, 11.62], ["Al", 5.58, 4.32, 5.83], ["Al", 0.31, 9.14, 7.25], ["Al", 7.78, 0.32, 4.99], ["Al", 1.13, 12.05, 11.83], ["Al", 6.67, 8.54, 4.79], ["Al", 11.96, 2.26, 5.75], ["Al", 3.96, 1.92, 12.27], ["Al", 2.1, 2.74, 0.48], ["Al", 5.11, 13.13, 5.68], ["Al", 1.65, 1.26, 2.71], ["Al", 7.37, 1.76, 2.41], ["Al", 12.37, 12.86, 10.45], ["Al", 0.68, 8.2, 9.74], ["Al", 12.46, 1.41, 3.15], ["Al", 1.35, 1.4, 11.77], ["Al", 2.2, 4.38, 11.59], ["Al", 1.45, 11.05, 5.74], ["Al", 12.25, 5.69, 1.37], ["Al", 7.31, 11.14, 4.73], ["Al", 4.17, 6.42, 7.18], ["Al", 5.07, 0.12, 8.35], ["Al", 4.88, 8.59, 10.92], ["Al", 0.47, 5.59, 3.56]]}, "run_times": ["melting and quenching, on the learned potential PET-MAD-XS, 3 runs (140 atoms): 1,006 to 1,075 s each on 4 vCPUs (AMD EPYC).", "relaxations with the learned potential PET-MAD, and not DFT, 4 runs (140 to 192 atoms): 37 to 60 s each on 4 vCPUs (AMD EPYC).", "PBEsol relaxation, in VASP, 4 runs (140 to 192 atoms): 100 to 424 s each on 32 vCPUs (AMD EPYC).", "r²SCAN single point with optical matrix elements, in VASP, 6 runs (140 to 192 atoms): 246 to 1,101 s each on 32 vCPUs (AMD EPYC, Intel Xeon).", "PBEsol single point with optical matrix elements, in VASP, 6 runs (140 to 192 atoms): 142 to 361 s each on 32 vCPUs (AMD EPYC, Intel Xeon).", "LDA single point with optical matrix elements, in VASP, 6 runs (140 to 192 atoms): 139 to 367 s each on 32 vCPUs (AMD EPYC, Intel Xeon)."]}